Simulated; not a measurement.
{"property": "how strain changes a hop's barrier", "host": "β-Ga2O3", "formula": "Ga2O3", "defect": "an interstitial Fe", "symbol": "Fe_i", "method": "Plane-wave PAW DFT, in a supercell of 170 sites with one k-point away from Γ, Gaussian smearing of 0.01 eV and no symmetry, at 0 K and without vibrations, dispersion or spin–orbit coupling. The starts are the lowest form and the highest saddle of the lowest path for long-range travel that a search with elastic bands had found in r²SCAN, without strain and with an older build. r²SCAN relaxed the atoms to 0.005 eV/Å without strain, and to 0.01 at each strain of the series. The saddle, to twice those forces, came from a minimum-mode search that tested its curvature and order once but not its ends, and was mostly followed by relaxations across that mode and our own Newton steps along it. HSE06 and PBEsol each moved the atoms again, without strain. Each method has its own lattice and elastic constants, and its cutoff's middle is 570 eV in r²SCAN, 510 eV in HSE06 and 510 eV in PBEsol. Each relaxed cell was searched for lower electronic states, with an open shell's net spin held. A strained one starts from the unstrained structure and magnetic order, so another form may come lower under strain. Dipoles come from the stress less the perfect supercell's, averaged over the defect's own symmetry. Charged formation energies have Kumagai and Oba's correction, with r²SCAN's static permittivity and its slope in the strain. Their dipoles take the band edge's own slope, in place of the program's estimated offset. A barrier is a plain difference of energies.", "known_error": "This kind missed its check against measurements. The main methods missed five measured migration volumes, all small, by 93% of their mean size on average. Only one was in a host with a gap, germanium, where r²SCAN has the right sign but over twice the size. No saddle's anisotropy was checked. A migration volume can depend on the supercell's size, mostly in oxides and Ge. In r²SCAN a larger supercell changed 13 of 77 migration volumes by over 10% and 0.5 Å³, with a median of 19% among those. Ten of them were among the 32 in oxides, and two among the five in Ge.", "definitions": "Strain and stress are positive in tension. The conventional cell's a lies along x and its b in the plane of x and y, and tensors are listed as xx, yy, zz, yz, xz and xy. The elastic dipole is minus the formation energy's slope in the strain, with the atoms' chemical potentials fixed. The relaxation volume is that energy's slope in the pressure, where 1 Å³ is 6.24 meV/GPa. It's the crystal's change of volume at a fixed number of sites. An atom's listed neighbours are only its nearest, and may leave out bonds that are over about a tenth longer. A charged defect's values depend on where its electrons go, and have the Fermi level tied to the valence band's top unless they name the conduction band. Where a strain splits either edge, dipoles and slopes take its mean. The barrier is the saddle's energy over the lowest form's, which needn't lie beside it, and leaves out the defect's formation. The migration dipole is the saddle's less the mean over the lowest form's orientations, and a positive migration volume means that pressure raises the barrier. Under biaxial strain the crystal is a film on the named plane with a free face, and under uniaxial stress a bar along the named direction with free sides, both by linear elasticity.", "notes": ["Another saddle on the path lay within 0.15 eV of this one, and could become the highest under strain.", "Another form lay within 0.15 eV of the lowest, and could fall below it under strain.", "This charge needn't be the stable one at a given Fermi level.", "Without strain, one such path runs only along one line, or any equivalent one, and the search found none as low that spreads further.", "All the methods share a supercell and k-point that needn't have the host's symmetry. Where an unpaired electron has nearly equal orbitals to choose from, that can pick one or turn the dipole."], "host_crystal": {"space_group": "C2/m", "a_b_c_Å": {"r²SCAN": [12.256, 3.04, 5.809], "HSE06": [12.279, 3.042, 5.808], "PBEsol": [12.279, 3.047, 5.81]}, "β_in_r²SCAN_degrees": 103.8, "volume_per_atom_Å3": {"r²SCAN": 10.51, "HSE06": 10.53, "PBEsol": 10.56}, "bulk_modulus_GPa": {"r²SCAN": 181, "HSE06": 181, "PBEsol": 168}, "elastic_constants_in_r²SCAN_GPa": {"C11": 243, "C12": 126, "C13": 138, "C15": -20, "C22": 355, "C23": 84, "C25": 13, "C33": 355, "C35": 9, "C44": 55, "C46": 19, "C55": 74, "C66": 99}, "band_gap_eV": {"r²SCAN": 3.02, "HSE06": 4.19, "PBEsol": 2.23}, "gap_under_pressure_meV_per_GPa": {"r²SCAN": 45.0, "HSE06": 46.3, "PBEsol": 45.6}}, "lowest_form": {"charge": 3, "net_spin_μB": 5, "structure_in_r²SCAN": {"point_group_within_0.04_Å": "m", "in_words": "One Fe has 3 O at 1.83 to 1.90 Å and 1 Ga at 2.56 Å, and lies 0.72 Å from a site of Ga, which in the perfect crystal has 6 neighbours at a mean 2.00 Å. One Ga lies between the sites, with 4 O at 1.81 to 1.86 Å and 1 Fe at 2.56 Å. One Ga lies between the sites, with 4 O at 1.81 to 1.94 Å and 1 Ga at 2.62 Å. A site of Ga, which in the perfect crystal has 4 neighbours at a mean 1.84 Å, is empty, with 4 O at 1.75 to 2.03 Å from its middle. The largest moments, in μB, are 4.03 on Fe, 0.20 on O, 0.18 on O and 0.17 on O.", "nearest_atoms_Å": ["Ga 0.62 0.01 0.46", "Ga -2.19 -0.01 0.61", "Fe 2.65 0.00 -1.10", "O -0.69 0.00 1.73", "O -2.12 1.54 -0.32", "O -2.13 -1.56 -0.33", "O 0.42 0.00 -1.34", "O 4.21 0.01 -0.14", "O 1.77 1.46 0.64", "O 1.78 -1.44 0.63", "O 2.39 1.63 -2.05", "O 2.40 -1.63 -2.06", "O -4.12 -0.01 0.61", "Ga -4.03 0.00 2.49"]}, "Bader_charges_and_volumes_in_r²SCAN": "Fe +1.79 e and 8.1 Å³; Ga +1.89 e and 8.3 Å³; Ga +1.95 e and 7.3 Å³; the perfect host's Ga +1.99 e and 7.7 Å³; the perfect host's O -1.33 e and 12.4 Å³", "elastic_dipole_eV": {"r²SCAN": [18.8, 13.9, 22.8, 0.0, 0.9, 0.0], "HSE06": [20.4, 14.3, 22.1, 0.0, 0.5, 0.0], "PBEsol": [16.0, 13.3, 22.3, 0.0, 1.9, 0.0]}, "relaxation_volume_Å3": {"r²SCAN": 16.4, "HSE06": 16.9, "PBEsol": 16.2}, "relaxation_volume_with_the_Fermi_level_at_the_conduction_band_Å3": {"r²SCAN": 38.0, "HSE06": 39.2, "PBEsol": 38.1}}, "saddle": {"charge": 3, "net_spin_μB": 5, "structure_in_r²SCAN": {"point_group_within_0.04_Å": "1", "in_words": "One Fe lies between the sites, with 5 O at 1.85 to 2.06 Å and 1 Ga at 2.63 Å. One Ga lies between the sites, with 4 O at 1.79 to 1.95 Å, 1 O at 2.14 Å and 1 Ga at 2.56 Å. A site of Ga, which in the perfect crystal has 4 neighbours at a mean 1.84 Å, is empty, with 2 O at 1.68 to 1.77 Å and 2 O at 1.95 to 1.97 Å from its middle. The host's other largest moves are Ga by 0.72 Å, O by 0.41 Å and O by 0.34 Å. The largest moments, in μB, are 4.01 on Fe, 0.25 on O, 0.16 on O and 0.14 on O.", "nearest_atoms_Å": ["Ga 1.11 -0.54 -0.48", "Fe -1.10 0.85 0.20", "O 0.92 1.06 0.56", "O -0.44 -0.22 -1.44", "O 1.06 -1.92 0.67", "O -1.46 -0.33 1.58", "O -2.92 1.13 -0.34", "O 3.04 -0.31 -0.29", "O -1.31 2.46 1.37", "O 1.76 -1.70 -2.15", "Ga 3.01 -0.27 -2.18", "Ga 0.65 2.81 0.01", "O 2.84 2.72 -0.23"]}, "Bader_charges_and_volumes_in_r²SCAN": "Fe +1.80 e and 7.8 Å³; Ga +1.95 e and 7.1 Å³", "elastic_dipole_eV": {"r²SCAN": [18.0, 14.9, 18.1, -1.0, -0.7, 2.1], "HSE06": [18.6, 15.7, 17.7, -0.7, -0.4, 2.2], "PBEsol": [16.2, 13.7, 17.5, -1.0, -0.5, 1.9]}, "relaxation_volume_Å3": {"r²SCAN": 15.2, "HSE06": 15.5, "PBEsol": 15.1}, "relaxation_volume_with_the_Fermi_level_at_the_conduction_band_Å3": {"r²SCAN": 36.8, "HSE06": 37.8, "PBEsol": 37.0}}, "hop": {"largest_moves_between_its_ends": "Ga by (0.8, 0.1, -0.6) Å", "barrier_eV": {"r²SCAN": 0.67, "HSE06": 0.66, "PBEsol": 0.59}, "migration_dipole_eV": {"r²SCAN": [-0.8, 1.0, -4.6, -1.0, -1.5, 2.1], "HSE06": [-1.8, 1.5, -4.4, -0.7, -0.9, 2.2], "PBEsol": [0.1, 0.4, -4.8, -1.0, -2.4, 1.9]}, "migration_volume_Å3": {"r²SCAN": -1.2, "HSE06": -1.4, "PBEsol": -1.1}, "slopes_of_the_barrier": {"meV_per_%_of_biaxial_strain": {"(0 0 1)": {"r²SCAN": -28, "HSE06": -22, "PBEsol": -32}}, "meV_per_%_of_strain_under_uniaxial_stress": {"[1 0 0]": {"r²SCAN": 1, "HSE06": 11, "PBEsol": -8}}}, "classical_rates_with_an_assumed_prefactor_of_1e13_per_s": {"at_400_°C": {"log10_of_hops_per_s": {"r²SCAN": 8.0, "HSE06": 8.1, "PBEsol": 8.6}, "factor_at_1_GPa_of_pressure": {"r²SCAN": 1.1, "HSE06": 1.2, "PBEsol": 1.1}, "range_of_the_methods_in_decades": 0.6}, "at_1000_°C": {"log10_of_hops_per_s": {"r²SCAN": 10.3, "HSE06": 10.4, "PBEsol": 10.7}, "factor_at_1_GPa_of_pressure": {"r²SCAN": 1.1, "HSE06": 1.1, "PBEsol": 1.1}, "range_of_the_methods_in_decades": 0.3}}}, "agreement_of_the_methods": "Each of the defect's volumes and slopes has 3 methods. Of the 7 that aren't close to zero, they differ on the sign of 1 (the uniaxial slope for the barrier on [1 0 0]), and their range is a median 4% of the largest size.", "series_in_r²SCAN": {"hydrostatic_pressure": {"volume_change_%": [-1.5, 0.0, 1.5], "pressure_GPa": [2.8, 0.0, -2.63], "lowest_form": {"mean_distance_from_Fe_to_its_3_nearest_O_Å": [1.876, 1.881, 1.885]}, "saddle": {"mean_distance_from_Fe_to_its_5_nearest_O_Å": [1.973, 1.978, 1.984]}, "barrier_eV": [0.649, 0.671, 0.69]}, "biaxial_strain_on_(0 0 1)": {"strain_%": [-2.0, -1.0, 0.0, 1.0, 2.0], "stress_GPa": [-6.97, -3.54, 0.0, 3.55, 7.05], "volume_change_per_unit_strain": 1.37, "lowest_form": {"mean_distance_from_Fe_to_its_3_nearest_O_Å": [1.87, 1.874, 1.881, 1.889, 1.897]}, "saddle": {"mean_distance_from_Fe_to_its_5_nearest_O_Å": [1.968, 1.973, 1.978, 1.984, 1.992]}, "barrier_eV": [0.754, 0.705, 0.671, 0.648, 0.629]}, "uniaxial_stress_along_[1 0 0]": {"strain_%": [-1.0, 0.0, 1.0], "stress_GPa": [-1.54, 0.0, 1.56], "volume_change_per_unit_strain": 0.38, "lowest_form": {"mean_distance_from_Fe_to_its_3_nearest_O_Å": [1.876, 1.881, 1.884]}, "saddle": {"mean_distance_from_Fe_to_its_5_nearest_O_Å": [1.974, 1.978, 1.983]}, "barrier_eV": [0.677, 0.671, 0.677]}}, "run_times": ["r²SCAN relaxation and search for lower states of the perfect supercell, in the DFT code (170 atoms): 139 s on 8 vCPUs (AMD EPYC).", "r²SCAN relaxation and search for lower states, in the DFT code (171 atoms): 419 s on 8 vCPUs (Intel Xeon).", "r²SCAN relaxations and searches for lower states under strain of the perfect supercell, in the DFT code, 3 runs (170 atoms): 254 to 506 s each on 8 vCPUs (AMD EPYC).", "r²SCAN relaxations and searches for lower states under strain, in the DFT code (171 atoms): 2,592 s on 8 vCPUs (Intel Xeon).", "r²SCAN saddle search and search for lower states, in the DFT code (171 atoms): 1,731 s on 8 vCPUs (Intel Xeon).", "r²SCAN saddle searches and searches for lower states under strain, in the DFT code (171 atoms): 3,450 s on 8 vCPUs (Intel Xeon).", "HSE06 relaxation and search for lower states of the perfect supercell, in the DFT code (170 atoms): 29 s on one H200.", "HSE06 relaxation and search for lower states, in the DFT code (171 atoms): 29 s on one H200.", "HSE06 saddle search and search for lower states, in the DFT code (171 atoms): 35 s on one H200.", "PBEsol relaxation and search for lower states of the perfect supercell, in the DFT code (170 atoms): 99 s on 8 vCPUs (AMD EPYC).", "PBEsol relaxation and search for lower states, in the DFT code (171 atoms): 233 s on 8 vCPUs (Intel Xeon).", "PBEsol saddle search and search for lower states, in the DFT code (171 atoms): 212 s on 8 vCPUs (Intel Xeon)."]}